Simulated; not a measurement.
{"formula": "Th6Mn23", "space_group": "Fm-3m", "property": "relaxed structure and formation energy", "method": {"name": "r²SCAN", "program": "our DFT code", "known_error": "On magnetic metals in our tests, it missed measured formation enthalpies by 0.08 eV per atom and volumes by 2% on average. Its competing phases and elements may have used any of our builds. Put on one zero, their energies agreed within 0.13 meV per atom in nine of ten, but about one magnetic run in fifty ended in another state."}, "notes": ["A learned potential took the relaxation's first steps, and DFT finished it. No distortion of lower symmetry was looked for, except any that an order of spins or orbitals brings, so the crystal may be unstable against one.", "The values with spin–orbit coupling rest on a further run, with no atom moved and the spins started along c. All the others leave it out. In our tests on ThN and ThTe, the coupling raised the formation energy by 0.01 eV per atom in our DFT code, but by 0.06 and 0.03 in VASP.", "The hull is built from a list of measured and predicted phases of these elements, in the same method. Most of those were relaxed by a learned potential and then loosely by DFT, which in a few left the potential's cell as it was.", "In our tests the cohesive energies of 22 transition metals missed by 0.4 eV per atom on average, and a compound carries its elements' errors in proportion.", "In our tests the cohesive energies of Th to Cm missed by up to 1 eV per atom.", "The states at the Fermi level are averaged over about 0.1 eV.", "A label such as Mn1 counts that element's sites, in the structure's order.", "Our list of phases has no other structure of this formula, so none was compared.", "Thorium has no stable isotope, so this crystal is radioactive.", "r²SCAN can give a metal moments that are too large, or that the real one lacks, and can choose the wrong order.", "r²SCAN's large moments on Mn made several metals' volumes over 5% too large in our tests."], "caution": "Some of these results are doubtful; see the notes after them.", "values": {"formation_energy_eV_per_atom": -0.035, "energy_above_hull_meV_per_atom": 0, "cohesive_energy_eV_per_atom": 3.83, "band_gap_eV": 0.0, "states_at_fermi_level_per_eV_per_atom": 0.55, "unenhanced_sommerfeld_coefficient_mJ_per_K2_per_mol_of_atoms": 1.31, "density_g_per_cm3": 8.3, "volume_Å3_per_atom": 18.33, "magnetic_order": "ferrimagnetic", "kind_of_order_is_decided_in_this_method": true, "net_moment_μB_per_formula_unit": 29.62, "formation_energy_with_spin_orbit_eV_per_atom": -0.047, "band_gap_with_spin_orbit_eV": 0.0, "states_at_fermi_level_with_spin_orbit_per_eV_per_atom": 0.57, "dimensions_of_bonding": 3, "is_polar": false, "nearest_neighbours_Å": {"Mn–Mn": 2.64, "Th–Mn": 3.18}, "neighbours": {"Th": "12 Mn (4 at 3.18, 4 at 3.24 and 4 at 3.28 Å) and 4 Th at 3.64 Å", "Mn1": "8 Mn at 2.68 Å [cube]", "Mn2": "8 Mn (4 at 2.64 and 4 at 2.82 Å) and 4 Th at 3.28 Å [icosahedron]", "Mn3": "10 Mn at 2.68 to 3.09 Å and 3 Th at 3.18 Å", "Mn4": "9 Mn (6 at 2.64 and 3 at 2.80 Å) and 3 Th at 3.24 Å [icosahedron]"}, "lowest_mixture_of_other_formulas": [{"formula": "ThMn5", "space_group": "Amm2", "share_of_atoms": 0.759, "formation_energy_eV_per_atom": -0.021, "structure_is_by_analogy": true}, {"formula": "ThMn2", "space_group": "P6_3/mmc", "share_of_atoms": 0.241, "formation_energy_eV_per_atom": -0.022, "structure_is_from": "the Materials Project"}], "energy_above_that_mixture_meV_per_atom": -14}, "measured": ["Measured at an unlisted temperature: a = 12.523 Å (Florio et al., Acta Crystallographica 5, 449, 1952; COD 2310193). The relaxed volume is 8.3% larger. In the measured cell, the relaxed fractional coordinates put every atom within 0.04 Å of its measured place.", "Measurements find no magnetic order (a Pauli paramagnet; quoted by Hardman-Rhyne et al., Physical Review B, 1984).", "Measured: volume 16.93 Å³/atom (diffraction)."], "structure": {"cell": {"a": 12.859}, "sites": [["Th", "24e", 0.3, 0, 0], ["Mn", "4a", 0, 0, 0], ["Mn", "24d", 0, 0.25, 0.25], ["Mn", "32f", 0.1202, 0.1202, 0.1202], ["Mn", "32f", 0.3226, 0.3226, 0.3226]], "relaxed_in": "r²SCAN", "before_relaxation": {"source": "a measured one from the Crystallography Open Database", "space_group": "Fm-3m", "cell": {"a": 12.523}, "sites": [["Th", "24e", 0.297, 0, 0], ["Mn", "4a", 0, 0, 0], ["Mn", "24d", 0, 0.25, 0.25], ["Mn", "32f", 0.122, 0.122, 0.122], ["Mn", "32f", 0.322, 0.322, 0.322]]}}, "notes_on_the_results": {"notes": ["Its volume ends 8% larger than in the measured structure from which it began, which is beyond the usual error.", "The formation energy is relative to fcc Th and antiferromagnetic δ-Mn (lower in r²SCAN than its usual form).", "The relaxed crystal is itself among the listed phases, one from the Materials Project, and the Materials Project or the COD lists a sample in its space group."]}, "run_times": {"relaxation_and_ground_state": ["The learned potential PET-OMat, first guess at the structure, which DFT may not use (29 atoms): 14 s on 4 vCPUs (AMD EPYC).", "Our DFT code, r²SCAN single point, 40 runs (spin-polarised): from 25 s to 5.8 min (both of those: 29 atoms, 4×4×4 k-mesh, light settings) on 4 vCPUs, summing to 73 min.", "Our DFT code, r²SCAN single point, 46 runs (spin-polarised, light settings): from 9 s to 4.0 min (both of those: 29 atoms, 4×4×4 k-mesh) on 16 vCPUs, summing to 44 min.", "Our DFT code, r²SCAN single point, 7 runs (29 atoms, 4×4×4 k-mesh, spin-polarised, light settings): 4 to 7 s each on one H100 GPU, summing to 33 s.", "Our DFT code, r²SCAN relaxation, 4 runs (29 atoms, spin-polarised): from 2.1 min to 5.6 min (both of those: 4×4×4 k-mesh, 7 steps) on 4 vCPUs (AMD EPYC), summing to 13 min.", "Our DFT code, r²SCAN relaxation (29 atoms, 4×4×4 k-mesh, spin-polarised, 2 steps): 3 s on one H100 GPU.", "Our DFT code, r²SCAN relaxation, 3 runs (spin-polarised): from 2.3 min (29 atoms, 4×4×4 k-mesh, 8 steps) to 2.9 min (29 atoms, 4×4×4 k-mesh, 6 steps) on 16 vCPUs (AMD EPYC), summing to 7.9 min.", "Our DFT code, r²SCAN single point with band energies (29 atoms, 6×6×6 k-mesh, bands at 32 k-points, spin-polarised): 69 s on 16 vCPUs (AMD EPYC).", "Our DFT code, r²SCAN single point with density of states (29 atoms, 4×4×4 k-mesh, 8×8×8 k-mesh for the density of states, spin-polarised): 25 s on 16 vCPUs (AMD EPYC).", "Our DFT code, r²SCAN+SOC single point with density of states (29 atoms, 4×4×4 k-mesh, 8×8×8 k-mesh for the density of states): 29 min on 16 vCPUs (AMD EPYC).", "Together these used 28 vCPU-hours and 36 s of an H100."]}}